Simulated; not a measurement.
{"formula": "La2ScNiRh2Sn3", "space_group": "Amm2", "property": "Mössbauer parameters", "of": {"nucleus": "119Sn"}, "method": {"name": "r²SCAN", "program": "dft", "known_error": "In our tests its isomer shifts missed 27 measured ones by 0.12 mm/s on average, and its splittings were typically a quarter off, and too large for tin(II)."}, "notes": ["The parameters are for atoms at rest. Velocities are for the γ ray of 23.87 keV. The splitting has the sign of eQVzz, for the excited level's tabulated quadrupole moment Q of −132 mb (Stone, IAEA, INDC(NDS)-0833, 2021). A site's number counts its element's sites in the structure's order.", "The isomer shift is against CaSnO₃ or SnO₂, from the density at the nucleus by a straight line that is fitted to the measured shifts of 27 sites. How well it ranks similar crystals hasn't been tested.", "Spin–orbit coupling is left out, which can move the gradients at and beside Sn. In our tests it moved some heavy elements' by next to nothing, and Bi's in Bi₂Se₃ by over half.", "Where the asymmetry is near 1, the signs and Vzz's axis say little."], "values": {"sites": {"Sn1": {"isomer_shift_mm_per_s": 1.77, "quadrupole_splitting_mm_per_s": 1.11, "Vzz_1e21_V_per_m2": -12.1, "asymmetry": 0.83, "Vzz_axis": "along b"}, "Sn2": {"isomer_shift_mm_per_s": 1.8, "quadrupole_splitting_mm_per_s": -0.65, "Vzz_1e21_V_per_m2": 7.7, "asymmetry": 0.4, "Vzz_axis": "at 51° to its shortest bond (to Ni)"}}, "mean_isomer_shift_mm_per_s": 1.79}, "structure": {"cell": {"a": 3.999, "b": 12.998, "c": 7.393}, "sites": [["La", "4d", 0, 0.2076, 0], ["Sc", "2a", 0, 0, 0.3833], ["Ni", "2a", 0, 0, 0.7757], ["Rh", "4e", 0.5, 0.1577, 0.2904], ["Sn", "2b", 0.5, 0, 0.0404], ["Sn", "4e", 0.5, 0.1172, 0.6594]], "relaxed_in": "r²SCAN", "starting_structure": "a calculated one from the Open Quantum Materials Database"}, "ground_state": {"method": "r²SCAN", "program": "dft", "energy_above_hull_meV_per_atom": 71, "magnetic_order": "none"}, "notes_on_the_results": {"notes": ["By Löwdin's projections, Sn1's valence shell holds 1.38 s and 2.91 p electrons, of which the p orbital along the axis of Vzz holds 1.00 electrons, and the two across it 0.95 each on average; Sn2's valence shell holds 1.37 s and 2.93 p electrons, of which the p orbital along the axis of Vzz holds 0.89 electrons, and the two across it 1.02 each on average. These counts move charge from anions to cations, so they compare only between sites with like neighbours, and to about 0.03 electron. In our tests an imbalance of under 0.2 electron followed the gradient poorly. In a few test crystals an s electron was worth about +3.6 mm/s of shift, and a p electron −0.4."]}, "run_times": {"this_property": ["r²SCAN single point with electric field gradients, 2 runs (9 atoms): 30 s (1,040 k-points) and 40 s (2,112 k-points) on 16 vCPUs (AMD EPYC).", "r²SCAN single point (9 atoms, 480 k-points): 62 s on 4 vCPUs (AMD EPYC).", "Together these used 23 vCPU-minutes."]}}